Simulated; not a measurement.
{"formula": "Ni5Ir4Ga4", "space_group": "I4/m", "property": "relaxed structure and formation energy", "method": {"name": "r²SCAN", "program": "dft", "known_error": "On magnetic metals in our tests, it missed measured formation enthalpies by 0.08 eV per atom and volumes by 2% on average. Its competing phases and elements may have used any of our builds. Put on one zero, their energies agreed within 0.13 meV per atom in nine of ten, but about one magnetic run in fifty ended in another state."}, "notes": ["A learned potential took the relaxation's first steps, and DFT finished it. No distortion of lower symmetry was looked for, except any that an order of spins or orbitals brings, so the crystal may be unstable against one.", "The values with spin–orbit coupling rest on a further run, with no atom moved and the spins started along c. All the others leave it out.", "The hull is built from a list of measured and predicted phases of these elements, in the same method. Most of those were relaxed by a learned potential and then loosely by DFT, which in a few left the potential's cell as it was.", "In our tests the cohesive energies of 22 transition metals missed by 0.4 eV per atom on average, and a compound carries its elements' errors in proportion.", "The states at the Fermi level are averaged over about 0.1 eV.", "A label such as Ni1 counts that element's sites, in the structure's order.", "The formation energy is relative to ferromagnetic fcc Ni, fcc Ir and α-Ga.", "Our list of phases has no other structure of this formula, so none was compared."], "caution": "Some of these results are doubtful; see the notes after them.", "values": {"formation_energy_eV_per_atom": -0.256, "energy_above_hull_meV_per_atom": 49, "cohesive_energy_eV_per_atom": 5.11, "band_gap_eV": 0.0, "states_at_fermi_level_per_eV_per_atom": 0.61, "unenhanced_sommerfeld_coefficient_mJ_per_K2_per_mol_of_atoms": 1.43, "density_g_per_cm3": 13.51, "volume_Å3_per_atom": 12.68, "magnetic_order": "ferromagnetic", "kind_of_order_is_decided_in_this_method": true, "net_moment_μB_per_formula_unit": 2.08, "formation_energy_with_spin_orbit_eV_per_atom": -0.253, "band_gap_with_spin_orbit_eV": 0.0, "states_at_fermi_level_with_spin_orbit_per_eV_per_atom": 0.62, "dimensions_of_bonding": 3, "is_polar": false, "nearest_neighbours_Å": {"Ni–Ga": 2.44, "Ni–Ni": 2.47, "Ir–Ga": 2.58}, "neighbours": {"Ni1": "4 Ga at 2.44 Å and 8 Ni at 2.58 Å [cuboctahedron]", "Ni2": "4 Ni (2 at 2.47 and 2 at 2.58 Å), 5 Ga (2 at 2.56, 2 at 2.57 and 1 at 2.76 Å) and 3 Ir (1 at 2.60 and 2 at 2.70 Å) [cuboctahedron]", "Ir": "4 Ga (1 at 2.58 and 3 at 2.61 Å), 3 Ni (1 at 2.60 and 2 at 2.70 Å) and 5 Ir (4 at 2.71 and 1 at 2.73 Å) [cuboctahedron]", "Ga": "6 Ni at 2.44 to 2.76 Å, 4 Ir (1 at 2.58 and 3 at 2.61 Å) and 2 Ga at 2.85 Å [cuboctahedron]"}, "lowest_mixture_of_other_formulas": [{"formula": "Ni3Ga", "space_group": "Pm-3m", "share_of_atoms": 0.462, "formation_energy_eV_per_atom": -0.278, "structure_is_from": "the Materials Project"}, {"formula": "NiIr6Ga5", "space_group": "Immm", "share_of_atoms": 0.462, "formation_energy_eV_per_atom": -0.382, "structure_is_from": "Alexandria"}, {"formula": "Ir", "share_of_atoms": 0.077}], "energy_above_that_mixture_meV_per_atom": 49}, "structure": {"cell": {"a": 9.32, "c": 3.797}, "sites": [["Ni", "2a", 0, 0, 0], ["Ni", "8h", 0.3171, 0.4577, 0], ["Ir", "8h", 0.0884, 0.6167, 0], ["Ga", "8h", 0.14, 0.221, 0]], "relaxed_in": "r²SCAN", "before_relaxation": {"source": "a calculated one from the Alexandria database", "space_group": "I4/m", "cell": {"a": 9.428, "c": 3.825}, "sites": [["Ni", "2a", 0, 0, 0], ["Ni", "8h", 0.3168, 0.4548, 0], ["Ir", "8h", 0.0897, 0.6152, 0], ["Ga", "8h", 0.1387, 0.2204, 0]]}}, "notes_on_the_results": {"notes": ["DFT often gives a metal weak moments that the real one lacks, so this one's may not be real."]}, "run_times": {"relaxation_and_ground_state": ["The learned potential PET-OMat, first guess at the structure, which DFT may not use (13 atoms): 10 s on 4 vCPUs (AMD EPYC).", "r²SCAN single point, 4 runs (13 atoms): from 23 s (192 k-points, light settings) to 43 s (192 k-points, spin-polarised, light settings) on 4 vCPUs (Intel Xeon), summing to 2.0 min.", "r²SCAN single point, 9 runs (spin-polarised): from 20 s (13 atoms, 192 k-points, light settings) to 2.4 min (26 atoms, 324 k-points) on 16 vCPUs (Intel Xeon), summing to 7.4 min.", "r²SCAN relaxation, 3 runs (spin-polarised): from 35 s (13 atoms, 320 k-points, 6 steps) to 3.5 min (26 atoms, 324 k-points, 5 steps) on 16 vCPUs, summing to 4.8 min.", "r²SCAN single point, 2 runs (26 atoms, 96 k-points, spin-polarised, light settings): 6.5 to 12 min each on 16 vCPUs (Intel Xeon).", "r²SCAN single point with band energies (13 atoms, 648 k-points, bands at 195 k-points, spin-polarised): 59 s on 16 vCPUs (Intel Xeon).", "r²SCAN single point with density of states (13 atoms, 192 k-points, 1,536-point k-mesh for the density of states, spin-polarised): 35 s on 16 vCPUs (Intel Xeon).", "r²SCAN+SOC single point with density of states (13 atoms, 192 k-points, 1,536-point k-mesh for the density of states): 3.0 min on 16 vCPUs (Intel Xeon).", "Together these used 9.4 vCPU-hours."]}}